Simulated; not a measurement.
{"formula": "C20H19F", "space_group": "P-1", "property": "refractive index and optical absorption", "method": {"name": "r²SCAN+rVV10 by independent particles, moved to HSE06's gap, without excitons, local fields, phonons or spin–orbit coupling", "program": "dft", "known_error": "In our tests on three crystals of molecules or rare-gas atoms the refractive index was 6 to 9% too high, partly because their relaxed cells are denser than the measured ones."}, "notes": ["Local fields, which are strong in a molecule or a molecular ion, would lower the index most along its bonds, and can halve the birefringence.", "The onsets rest on HSE06's gap, which is too narrow in such crystals, and leave out excitons, which lower a real edge and so take back much of that error, or reverse it. In our two tests, that gap lay 0.3 and 0.4 eV above the measured edge of absorption.", "Coordinates of k are in the reciprocal axes of the conventional cell.", "The remaining notes are on the crystal's structure and ground state.", "In a crystal of molecules, the gap in r²SCAN+rVV10 was typically 35 to 45% narrower than by G₀W₀ in our tests."], "structure": {"cell": {"a": 7.454, "b": 9.104, "c": 10.884, "alpha": 97.56, "beta": 110.26, "gamma": 93.31}, "sites": [["C", "2i", 0.0427, 0.2945, 0.4587], ["C", "2i", 0.046, 0.1912, 0.354], ["C", "2i", 0.0898, 0.934, 0.6969], ["C", "2i", 0.0933, 0.0402, 0.8157], ["C", "2i", 0.0966, 0.7279, 0.4852], ["C", "2i", 0.1233, 0.3177, 0.8761], ["C", "2i", 0.1809, 0.1939, 0.8178], ["C", "2i", 0.1991, 0.4613, 0.8849], ["C", "2i", 0.2019, 0.9815, 0.9449], ["C", "2i", 0.2323, 0.9553, 0.6426], ["C", "2i", 0.2324, 0.8519, 0.5354], ["C", "2i", 0.3251, 0.2183, 0.7648], ["C", "2i", 0.3405, 0.4862, 0.8306], ["C", "2i", 0.3825, 0.0834, 0.7028], ["C", "2i", 0.4028, 0.3655, 0.7681], ["C", "2i", 0.4167, 0.6465, 0.8413], ["C", "2i", 0.4193, 0.3333, 0.21], ["C", "2i", 0.4373, 0.9294, 0.2941], ["C", "2i", 0.4579, 0.4455, 0.3348], ["C", "2i", 0.4584, 0.6027, 0.3014], ["H", "2i", 0.0546, 0.9531, 0.1887], ["H", "2i", 0.0968, 0.6493, 0.4011], ["H", "2i", 0.1489, 0.3915, 0.4983], ["H", "2i", 0.1536, 0.2079, 0.3093], ["H", "2i", 0.1338, 0.8724, 0.9457], ["H", "2i", 0.1494, 0.5533, 0.9336], ["H", "2i", 0.2027, 0.0582, 0.0312], ["H", "2i", 0.2969, 0.7036, 0.7851], ["H", "2i", 0.2825, 0.3503, 0.1357], ["H", "2i", 0.3506, 0.9703, 0.9536], ["H", "2i", 0.3391, 0.8703, 0.4904], ["H", "2i", 0.3112, 0.6162, 0.2386], ["H", "2i", 0.3217, 0.8408, 0.2454], ["H", "2i", 0.3489, 0.4277, 0.3791], ["H", "2i", 0.4008, 0.0321, 0.3374], ["H", "2i", 0.4059, 0.2188, 0.2285], ["H", "2i", 0.4033, 0.5685, 0.5913], ["H", "2i", 0.4602, 0.6999, 0.9451], ["H", "2i", 0.4935, 0.6855, 0.3911], ["F", "2i", 0.0158, 0.7046, 0.0713]], "relaxed_in": "r²SCAN+rVV10", "starting_structure": "a measured one from the Crystallography Open Database"}, "values": {"refractive_index_at_long_wavelengths": 1.81, "electronic_permittivity": 3.26, "refractive_index_at_589_nm": 1.86, "refractive_index_at_589_nm_by_polarisation": {"at 43° from c": 1.62, "at 28° from b": 1.94, "at 19° from a": 2.0}, "birefringence_at_long_wavelengths": 0.332, "birefringence_at_589_nm": 0.389, "abbe_number": 18, "onset_of_direct_absorption_at_1_per_μm_eV": 3.93, "onset_above_band_gap_eV": 0.06, "onset_of_direct_absorption_at_10_per_μm_eV": 4.02, "direct_absorption_at_589_nm_per_μm": 0, "efficiency_of_an_ideal_solar_cell_0.5_μm_thick_by_direct_absorption_percent": 0.1}, "ground_state": {"method": "r²SCAN+rVV10", "program": "dft", "energy_above_hull_meV_per_atom": 137, "magnetic_order": "none"}, "notes_on_the_results": {"notes": ["Every transition is moved up by 0.72 eV, which makes the least direct gap 3.88 eV, as in HSE06. That is also its band gap, to within 0.02 eV.", "The transition across r²SCAN+rVV10's least direct gap, at a point near k = (−0.03, 0.23, 0.21), is weak: its Kane energy 2|p|²/m is 0.03 eV, as a mean over polarisations. The first transition at that point whose mean Kane energy is 1 eV or more lies 0.47 eV higher.", "Some polarisation reaches 1 per μm at 3.90 eV, and at 4.22 eV all of them do, a spread of 0.33 eV. The first polarisation lies at 9° from a and the last at 26° from c, 83° apart.", "Up to 11 eV, the mean ε₂, smoothed by 0.1 eV, has peaks of 3.1 at 4.3 eV, 3.4 at 5.2 eV, 4.9 at 5.9 eV and 0.89 at 7.5 eV.", "The remaining notes are on the crystal's structure and ground state.", "Its volume ends 8% smaller than in the measured structure from which it began. The calculation leaves out thermal and zero-point expansion."]}, "run_times": {"this_property": ["HSE06 single point with band energies (80 atoms, 12 k-points, bands at 8 k-points): 21 s on 32 vCPUs (AMD EPYC).", "r²SCAN+rVV10 single point with independent-particle optics (80 atoms, 36 k-points, 283 bands, k·p interpolation between the k-points): 2.2 min on 16 vCPUs (Intel Xeon).", "r²SCAN+rVV10 single point with independent-particle optics (80 atoms, 36 k-points, 1 k-point for the optics, 107 empty bands): 36 s on 16 vCPUs (Intel Xeon).", "Together these used 55 vCPU-minutes."]}}